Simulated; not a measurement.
{"formula": "Rb3Os2Br9", "space_group": "P6_3/mmc", "property": "spin–orbit splittings at the band edges", "method": {"name": "r²SCAN with spin–orbit coupling", "program": "dft", "known_error": "In our tests on 11 semiconductors with no atom heavier than tellurium, r²SCAN's split-off energies were typically 5% under the measured ones (in Carrier and Wei, arXiv:cond-mat/0403409), while its gaps are usually too narrow, and its spin splittings have had only one test against measurement (Sakano et al., arXiv:1205.3005)."}, "notes": ["The bands, and so the gap, were made self-consistent with spin–orbit coupling, with no atom moved.", "The crystal has an inversion, which with time reversal keeps every level twofold, so no band's spins are split."], "caution": "The crystal's structure or ground state is in some doubt; see the notes after the results.", "values": {"r²SCAN_gap_without_the_coupling_eV": 0.62, "r²SCAN_gap_with_the_coupling_eV": 0.58, "valence_top_at": "M", "conduction_bottom_at": "Γ", "valence_spin_splitting_meV": 0, "valence_spin_splitting_coefficient_α_eV_Å": 0, "conduction_spin_splitting_meV": 0, "conduction_spin_splitting_coefficient_α_eV_Å": 0}, "structure": {"cell": {"a": 7.366, "c": 17.78}, "sites": [["Rb", "2b", 0, 0, 0.25], ["Rb", "4f", "1/3", "2/3", 0.0692], ["Os", "4f", "1/3", "2/3", 0.6747], ["Br", "6h", 0.498, -0.004, 0.25], ["Br", "12k", 0.1741, 0.3482, 0.5926]], "relaxed_in": "r²SCAN+rVV10", "starting_structure": "a calculated one from the Materials Project"}, "ground_state": {"method": "r²SCAN+rVV10", "program": "dft", "energy_above_hull_meV_per_atom": 60, "magnetic_order": "none"}, "notes_on_the_results": {"notes": ["Without the coupling, neither edge is a threefold level that lies clear of the other bands, so no split-off energy is given.", "The remaining notes are on the crystal's structure and ground state.", "At its size, the gap in r²SCAN+rVV10 is typically 20 to 40% too narrow, by our tests, and can be under half the real one."]}, "run_times": {"this_property": ["r²SCAN single point (28 atoms, 18 k-points): 18 s on 4 vCPUs (AMD EPYC).", "r²SCAN single point (28 atoms, 75 k-points): 12 s on 16 vCPUs (AMD EPYC).", "r²SCAN single point with band energies, 2 runs (28 atoms, 50 k-points): 12 s (bands at 9 k-points) and 23 s (bands at 39 k-points) on 16 vCPUs (AMD EPYC).", "r²SCAN+SOC single point with band energies (28 atoms, 32 k-points, with a search for the band edges over many further k-points): 23 s on 16 vCPUs (AMD EPYC).", "Together these used 20 vCPU-minutes."]}}